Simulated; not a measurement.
{"formula": "BaIr4Si4", "space_group": "I4/m", "property": "Mössbauer parameters", "of": {"nucleus": "193Ir"}, "method": {"name": "r²SCAN", "program": "dft", "known_error": "These runs use's own PAW data, which differ from the ground state's."}, "notes": ["Spin–orbit coupling is left out, which can move the gradients at and beside Ir. In our tests it moved some heavy elements' by next to nothing, and Bi's in Bi₂Se₃ by over half."], "structure": {"cell": {"a": 8.825, "c": 4.076}, "sites": [["Ba", "2a", 0, 0, 0], ["Ir", "8h", 0.148, 0.4138, 0], ["Si", "8h", 0.2228, 0.6676, 0]], "relaxed_in": "r²SCAN", "starting_structure": "a calculated one from the Alexandria database"}, "values": {"sites": {"Ir": {"isomer_shift_mm_per_s": 0.21, "quadrupole_splitting_mm_per_s": 2.19, "Vzz_1e21_V_per_m2": 13.7, "asymmetry": 0.45, "Vzz_axis": "at right angles to c"}}}, "ground_state": {"method": "r²SCAN", "program": "dft", "energy_above_hull_meV_per_atom": 30, "magnetic_order": "none"}, "notes_on_the_results": {"notes": ["The parameters are for atoms at rest. Velocities are for the γ ray of 73 keV. The splitting has the sign of eQVzz, for the ground level's tabulated quadrupole moment Q of +751 mb (Stone, IAEA, INDC(NDS)-0833, 2021).", "By Löwdin's projections in the DFT code, Ir's d orbitals hold 8.12 electrons, and dxy + dx²−y² − (dxz + dyz)/2 − dz² is −0.05, with z along the axis of Vzz. These counts move charge from anions to cations, so they compare only between sites with like neighbours, and to about 0.03 electron. A positive imbalance makes Vzz more positive, but uneven p orbitals, which aren't counted, often outweigh it.", "The isomer shift is against Ir metal, from the density at the nucleus by a straight line that is fitted to the measured shifts of 7 sites. So few sites make the known error itself unsure, and five of them are complex ions, which we calculated in salts of our own choice."]}, "run_times": {"this_property": ["r²SCAN single point with electric field gradients (9 atoms, 2,560 k-points): 3.0 min on 4 vCPUs (Intel Xeon).", "r²SCAN single point with electric field gradients on a coarser k-mesh as a check (9 atoms, 1,296 k-points): 30 s on 4 vCPUs (Intel Xeon).", "r²SCAN single point (9 atoms, 648 k-points): 19 s on 4 vCPUs (AMD EPYC).", "Together these used 15 vCPU-minutes."]}}